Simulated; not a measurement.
{"step": "Ti(NH2)CpCl2* → Ti(HCl)Cp(NH)Cl*", "abbreviations": {"Cp": "cyclopentadienyl, C5H5"}, "face": "TiN(100)", "about": "Part of a network of reactions for the thermal atomic layer deposition of TiN on itself. The slab was cut from the crystal at rev-vdW-DF2's lattice (a = 4.230 Å), and is 6.4 Å thick, with its lowest 50% of atoms held and N and Ti outermost. In rev-vdW-DF2 it had the lowest surface energy of 6 endings with the film's own formula, of 6 low-index faces that aren't polar, each in its smallest cell. In rev-vdW-DF2's tests of this slab with Cl, CO and an adatom, a finer k-mesh than the energies' moved an energy of adsorption by up to 0.03 eV (1.4%), a wider cell (where the site was the same) by 0.010 eV (0.5%), and more held layers by 0.12 eV (6.2%), where the percentages are of those energies' mean size. Its low work function can bring the program's warning of density in the vacuum, but 7.5 Å more vacuum moved the energies of NH₃, NH₂ and Br by under 0.001 eV (0.1% of their binding). Vibrations are taken on a rigid slab, so by the reduced mass the stretch of a bond to one of its N, other than H's, can be a quarter or more too low.", "method": "Plane-wave PAW DFT in our DFT code. rev-vdW-DF2 made the structures and vibrations, from starts that learned potentials proposed, and r²SCAN+rVV10, optB88-vdW and RPBE are single points on those structures. optB88-vdW is close kin to rev-vdW-DF2, so their agreement shows little, and RPBE has no dispersion, so it binds large fragments too weakly. A star marks what is adsorbed. Each fragment is alone in its cell on a clean face, where a film that grows is crowded and rough. Energies are electronic, with no zero-point energy unless they say so. The slab is Ti48N48, with its lowest 48 atoms held, in a cell of 1.07 nm² by 25 Å, with a dipole correction. Its k-mesh is 2×2 shifted for structures and 3×3 for energies, which are extrapolated from a Gaussian smearing of 0.2 eV. Each energy had a search for lower electronic states. rev-vdW-DF2's also tested for a magnet, and the other methods have spin only where it found one. Wavenumbers are with the slab held still, so by the reduced mass the stretch of a bond to one of its atoms is too low, by up to about half where that atom is much the lighter. Reactants and products are each at their lowest found, and apart, from runs that aren't among those timed here. Atoms count as bonded within 1.22 times the sum of their covalent radii plus 0.1 Å, and hollows of different stacking aren't told apart.", "search": "The learned potential PET-MAD began 36 scans and 80 guesses with the bonds half made, and refined the lowest. DFT tried 1 of the lowest paths, and a lower one may exist. Moves between sites and conformers are taken to be faster than the step. One calculator jumped between all these structures, which is the likely cause of any warning on its trajectory's energy.", "known_errors": ["Against 15 barriers of small molecules on Ru, Rh, Ir and NiAl, derived from measurements (three are those of functionals that match molecular beams, one of them RPBE), the mean absolute error was 0.41 eV (46% of the mean size) in rev-vdW-DF2, 0.50 (55%) in r²SCAN+rVV10, 0.35 (39%) in optB88-vdW and 0.16 (18%) in RPBE. On average rev-vdW-DF2 put the 7 from the gas 0.56 eV (77%) too low, the 5 splittings on the surface 0.29 eV (31%) too low and the 3 recombinations 0.28 eV (22%) too high. In rev-vdW-DF2, 29 differences between them of over 0.2 eV (0.87 on average) were 58% off, and 86% had the right sign. So rev-vdW-DF2 missed our pass mark (0.2 eV and 25%, with differences under 50% off and 85% right in sign). RPBE met it. Trends between faces are barely tested. No measured case had a halogen, a precursor or a large ligand, or was on Mo or a silicide.", "In all 26 whole reactions that were checked against tabulated enthalpies (of metal halides, carbonyls and RuO₄), all four methods put the way from the gaseous precursor to the film too far uphill, by a mean 1.6 to 1.9 eV a molecule (47% to 57% of the mean size). Their spread doesn't show this error, and how it's shared among the steps is unknown.", "A random 162 steps were searched again on PET-MAD alone, about three times as hard and from another seed. In rev-vdW-DF2 its top was over 0.1 eV lower (about 14% of a typical barrier) in 24, and that much higher in 11. Only 10 of the lower ones were converged saddles that lead to the products, and those were at most 0.5 eV lower.", "As a test of the program alone, VASP made r²SCAN+rVV10 single points on the same structures for 1099 steps of smaller fragments without spin. Its barriers differed from our DFT code's by a mean 0.004 eV (0.6% of their mean size), and by at most 0.03."], "outcome": "On the lowest proposed path DFT found no saddle, and its products relaxed straight back to the reactants. The path may rise further, so the barrier is a lower bound for it. The top is no stationary point: DFT relaxed it with its reacting coordinates held where PET-MAD's path was highest, and with springs on any other bond within the adsorbate that was about to part.", "top_above_the_reactants_eV": {"rev-vdW-DF2": 2.38, "r²SCAN+rVV10": 2.5, "optB88-vdW": 2.37, "RPBE": 2.23, "range": "0.27 eV, 11% of their mean size (0.13 eV without RPBE)"}, "reaction_energy_eV": {"r²SCAN+rVV10": 4.71, "optB88-vdW": 4.38, "RPBE": 3.16, "signs": "agree"}, "rates": {"about": "By transition-state theory, at kT/h over the highest in free energy of the top and the two sides, with no tunnelling, diffusion or count of equivalent paths. Where two fragments meet, a constant is per site, and is to be multiplied by both coverages. The adsorbate's atoms vibrate harmonically on a rigid slab, with imaginary modes and those under 50 cm⁻¹ raised to that, which understates the entropy of what is loosely bound.", "°C": [200, 300, 400], "forward": {"rev-vdW-DF2_zero_point_change_to_the_top_eV": -0.17, "rev-vdW-DF2_prefactor_over_the_top_at_300_°C_per_s": "2.2e+14", "log10_rate_constant_per_s": {"rev-vdW-DF2": [-27.7, -20.0, -14.5], "r²SCAN+rVV10": [-31.9, -23.4, -17.4], "optB88-vdW": [-28.4, -20.5, -14.9], "RPBE": [-15.4, -9.8, -5.8], "range": [16.5, 13.6, 11.6], "range_without_RPBE": [4.2, 3.4, 2.9]}}, "backward": "In every method its free energy only falls, so it's at the theory's ceiling of kT/h, about 1e13 per s."}, "in_rev-vdW-DF2": {"apart": {"Ti(NH2)CpCl2*": "Ti to 1 N and 4 Ti; Cl to 1 Ti (×2); N to 1 Ti", "Ti(HCl)Cp(NH)Cl*": "no bond to the slab"}, "along_the_path": {"before": {"eV_against_the_top_on_the_structures_mesh": -2.36, "parting_N14–H16_Å": 1.02, "forming_Cl13–H16_Å": 2.48, "bonded": "Ti to 1 N and 4 Ti; Cl to 1 Ti (×2); N to 1 Ti"}, "top": {"eV_against_the_top_on_the_structures_mesh": 0.0, "parting_N14–H16_Å": 2.7, "forming_Cl13–H16_Å": 1.28, "bonded": "Ti to 1 N and 3 Ti; Cl to 1 Ti (×2); N to 1 Ti"}}, "at_the_top": {"bonds_to_the_slab_Å": {"Ti1–N(s)": [2.19], "Ti1–Ti(s)": [2.87, 2.94, 3.32], "Cl12–Ti(s)": [2.5], "Cl13–Ti(s)": [2.88], "N14–Ti(s)": [1.96]}, "own_bonds_Å": {"Ti1–C2": 2.42, "Ti1–C4": 2.37, "C2–C4": 1.42, "Ti1–C6": 2.35, "C4–C6": 1.43, "Ti1–C8": 2.4, "C6–C8": 1.42, "Ti1–C10": 2.44, "C2–C10": 1.42, "C8–C10": 1.41, "Ti1–Cl12": 2.62, "Ti1–Cl13": 2.83, "Ti1–N14": 1.91, "Cl13–H16": 1.28}, "bader_charge_e": -0.57, "bader_charges_e": {"Ti1": 1.6, "C2": -0.12, "C4": -0.11, "C6": -0.24, "C8": -0.13, "C10": -0.12, "Cl12": -0.7, "Cl13": -0.3, "N14": -1.27}, "work_function_eV": {"clean": 3.17, "with_it": 3.41}, "d_band_centre_of_the_bonded_atoms_when_clean_eV": 0.79, "largest_move_of_a_slab_atom_Å": 0.26, "wavenumbers_cm-1": "267i 45 63 76 83 85 96 102 127 171 180 188 210 230 282 297 299 347 501 541 586 595 602 736 781 787 792 830 831 872 883 1007 1012 1057 1058 1125 1251 1360 1364 1425 1429 2851 3104 3124 3135 3145 3157 3411", "structure_Å": "Ti1 0.00 0.00 2.25; C2 0.93 -0.58 4.41; H3 0.45 -1.36 5.01; C4 1.91 -0.78 3.42; H5 2.34 -1.74 3.12; C6 2.22 0.48 2.83; H7 3.04 0.68 2.14; C8 1.44 1.46 3.50; H9 1.42 2.52 3.27; C10 0.63 0.80 4.46; H11 -0.11 1.28 5.09; Cl12 -1.29 2.28 2.45; Cl13 -2.76 -0.39 2.76; N14 -0.18 -1.89 2.06; H15 0.17 -2.63 2.67; H16 -2.79 -1.67 2.70; Ti(s) -0.12 -2.00 0.10; Ti(s) -0.95 2.22 -0.03; Ti(s) 1.62 0.53 -0.06; N(s) -0.51 0.11 0.12; Ti(s) -2.65 -0.32 -0.11"}}, "notes": ["In rev-vdW-DF2, r²SCAN+rVV10, optB88-vdW, RPBE the top lies below the reactants or the products, so the barrier is only the rise to the higher of those."], "run_times": ["a search for a fragment's poses with the learned potential PET-MAD (112 atoms): 765 s on 16 vCPUs (AMD EPYC).", "a search for a step's saddles with the learned potential PET-MAD (112 atoms): 5,056 s on 16 vCPUs (AMD EPYC).", "rev-vdW-DF2 search for a saddle and its ends in our DFT code, with the learned potential PET-MAD choosing the steps (112 atoms): 3,356 s on 16 vCPUs (Intel Xeon).", "rev-vdW-DF2 relaxation of a slab in our DFT code (96 atoms): 72 s on 16 vCPUs (Intel Xeon).", "rev-vdW-DF2 single point on a slab in our DFT code, with a search for lower electronic states, 2 runs (96 atoms): 53 to 339 s each on 16 vCPUs (AMD EPYC, Intel Xeon).", "r²SCAN+rVV10 single point on a slab in our DFT code, with a search for lower electronic states, 2 runs (96 to 112 atoms): 141 to 191 s each on 16 vCPUs (AMD EPYC).", "optB88-vdW single point on a slab in our DFT code, with a search for lower electronic states, 2 runs (96 to 112 atoms): 53 to 92 s each on 16 vCPUs (AMD EPYC).", "RPBE single point on a slab in our DFT code, with a search for lower electronic states, 2 runs (96 to 112 atoms): 66 to 125 s each on 16 vCPUs (Intel Xeon).", "rev-vdW-DF2 single point on a slab in our DFT code, with a search for lower electronic states (112 atoms): 480 s on 32 vCPUs (AMD EPYC).", "rev-vdW-DF2 force constants of an adsorbate by finite differences in our DFT code, 3 runs (112 atoms): 922 to 1,252 s each on 16 vCPUs (AMD EPYC, Intel Xeon)."]}